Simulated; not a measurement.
{"formula": "C30H18N6", "space_group": "P-1", "property": "orbital make-up of the electronic states", "method": {"name": "r²SCAN+rVV10, with Löwdin's projections of the states", "program": "our DFT code", "known_error": "In our tests on 61 crystals, our DFT code and VASP agreed within 0.05 eV on a centre and 1 point on a share nine times in ten, but another choice of orbitals often changes a share by 10 to 60% of itself, and typically moves a centre by 0.1 eV, or by 0.3 for an early metal's d and 0.7 for a metal's p."}, "notes": ["Our DFT code projects the states on free atoms' orbitals, made orthogonal by Löwdin's method, and our own script averages over energy, so counts and shares are approximate.", "A shell's centre is the mean energy of the middle 80% of its filled states, over all its element's atoms, and its marks are the means around their 10% and 90% points. Its count includes its share of the bonds, so a formally empty shell has one too.", "What a shell has below the lowest energy that is counted, as in the 2s bands of N, O and F, is left out, so its count can be short.", "Energies are from the valence-band top, and states are counted down to −12 eV. A shell may have gaps between its marks, so its centre is a mean and needn't be a level. Weight in a distant band can pull a mark far out, and the centre too.", "The shares of the highest filled and the lowest empty state are means over any states that are degenerate with them. Those within 0.3 eV can differ, since a flatter band nearby can outweigh that state.", "The rest of the states lies in shells that aren't named, such as most elements' outer s, or in no orbital, as between the atoms.", "The remaining notes are on the crystal's structure and ground state.", "In a crystal of molecules, the gap in r²SCAN+rVV10 was typically 35 to 45% narrower than by G₀W₀ in our tests."], "values": {"filled_shells": {"C 2p": {"electrons_per_atom": 2.7, "centre_eV": -5.09, "lower_mark_eV": -9.7, "upper_mark_eV": -1.3}, "H 1s": {"electrons_per_atom": 0.7, "centre_eV": -5.89, "lower_mark_eV": -9.6, "upper_mark_eV": -3.1}, "N 2p": {"electrons_per_atom": 3.5, "centre_eV": -3.89, "lower_mark_eV": -6.5, "upper_mark_eV": -1.7}}, "shares_within_0.3_eV_of_the_valence_band_top_percent": {"C 2p": 69, "N 2p": 25, "H 1s": 1, "the rest": 4}, "shares_within_0.3_eV_of_the_conduction_band_bottom_percent": {"C 2p": 60, "N 2p": 37, "the rest": 3}, "shares_of_the_highest_filled_state_percent": {"C 2p": 85, "N 2p": 14, "H 1s": 1, "the rest": 1}, "shares_of_the_lowest_empty_state_percent": {"C 2p": 61, "N 2p": 36, "the rest": 3}}, "structure": {"cell": {"a": 6.981, "b": 6.957, "c": 12.441, "alpha": 77.36, "beta": 90.16, "gamma": 64.48}, "sites": [["C", "2i", 0.0167, 0.4942, 0.249], ["C", "2i", 0.0336, 0.5096, 0.9436], ["C", "2i", 0.0461, 0.7084, 0.5268], ["C", "2i", 0.0778, 0.5121, 0.1432], ["C", "2i", 0.1588, 0.5473, 0.7286], ["C", "2i", 0.2102, 0.5504, 0.919], ["C", "2i", 0.2118, 0.9465, 0.1419], ["C", "2i", 0.2248, 0.5585, 0.6116], ["C", "2i", 0.2448, 0.9431, 0.2509], ["C", "2i", 0.2727, 0.5689, 0.813], ["C", "2i", 0.3568, 0.9727, 0.0668], ["C", "2i", 0.4026, 0.6152, 0.5952], ["C", "2i", 0.4215, 0.9684, 0.2905], ["C", "2i", 0.4356, 0.006, 0.7793], ["C", "2i", 0.4635, 0.0018, 0.8931], ["H", "2i", 0.1079, 0.5096, 0.3144], ["H", "2i", 0.0731, 0.9355, 0.1097], ["H", "2i", 0.1328, 0.9249, 0.3077], ["H", "2i", 0.2157, 0.5433, 0.1292], ["H", "2i", 0.279, 0.3948, 0.5948], ["H", "2i", 0.2998, 0.5738, 0.9818], ["H", "2i", 0.2983, 0.99, 0.7498], ["H", "2i", 0.4094, 0.602, 0.7967], ["H", "2i", 0.4416, 0.9705, 0.3767], ["N", "2i", 0.0949, 0.178, 0.5405], ["N", "2i", 0.3231, 0.9749, 0.9605], ["N", "2i", 0.4538, 0.3452, 0.4181]], "relaxed_in": "r²SCAN+rVV10", "starting_structure": "a measured one from the Crystallography Open Database"}, "ground_state": {"method": "r²SCAN+rVV10", "program": "our DFT code", "energy_above_hull_meV_per_atom": 278, "magnetic_order": "none"}, "notes_on_the_results": {"notes": ["The remaining notes are on the crystal's structure and ground state.", "Its volume ends 8% smaller than in the measured structure from which it began. The calculation leaves out thermal and zero-point expansion."]}, "run_times": {"this_property": ["Our DFT code, r²SCAN+rVV10 single point with density of states (54 atoms, 48 k-points, 405-point k-mesh for the density of states): 3.5 min on 16 vCPUs (Intel Xeon)."]}}